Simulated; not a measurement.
{"property": "core-level binding energies and their shifts (XPS)", "surface": "bare NiSi(010), in the setting Pnma, whose b is the shortest axis", "species": "SiMe3Cl (chlorotrimethylsilane), adsorbed whole. Its Cl is bonded to 1 Ni of the surface.", "structure_from": "r²SCAN+rVV10 in our DFT code relaxed it, after a search with a learned potential. It's the lowest structure found in which the adsorbate stays whole, but the search also met a lower product of a reaction. In that functional it lies at -0.70 eV from the clean slab and the free adsorbate.", "series": ["Core levels after adsorption of trimethylsilyl compounds, Me3SiX, on bare NiSi(010), in the setting Pnma, whose b is the shortest axis, changing the group X", "Core levels after adsorption of the methylchlorosilanes on bare NiSi(010), in the setting Pnma, whose b is the shortest axis, changing the number of Cl", "Core levels after adsorption of SiMe3Cl on bare silicides and aluminides, changing the compound"], "slab": "The slab was cut from the bulk crystal, with 5 atomic layers. The lowest 2 are held at the bulk's places. Here its cell has 40 Ni, 41 Si, 3 C, 9 H and Cl in all, on 1.13 nm², which makes 0.89 of the added species per nm². This five-layer slab takes a (1×2) distortion of up to 0.5 Å, which is calculated and not a measured one, and an adsorbate can change it. The clean face is metastable, as a rearranged form of a slab of 80 atoms lies about 0.1 eV lower in r²SCAN+rVV10.", "definition": "A binding energy is the energy that takes one electron out of that atom's core shell, with the other electrons relaxed and the nuclei held, as in the main line of an X-ray photoelectron spectrum (XPS). It counts from the Fermi level. For a shift from a gas, the clean face's work function is added. A shift is this line less the other, so that a positive one is a higher binding energy. Its initial-state part is the change in the depth of the shell's Kohn–Sham level without a hole, and its final-state part is the rest, which is negative where the hole is better screened. Satellites, multiplets and vibrations are left out.", "method": "Plane-wave PAW DFT in VASP 6.6.1, in r²SCAN, RPBE and PBEsol, all on that one structure, with a cutoff of 450 eV, real-space projectors, Gaussian smearing of 0.15 eV, a shifted 3×3 mesh, and the Coulomb kernel cut off across the vacuum. The PAW files are Ni, Si_GW, C, H and Cl_GW. Each energy is the difference of two self-consistent total energies, with and without the hole (ΔSCF). The hole is spherical and has no spin, and the rest of the core is frozen. The runs have no spin. The electron goes to the Fermi level. Our own classical correction, for a charge and its mirror image with the calculated dipole, takes out the repulsion of the hole's periodic images. Charges are Bader's, from critic2, and count the hole's own. They're only a rough guide to a shift, since a hole makes its atom's basin swell, and the border between two atoms of one element moves easily. So a species' gain of Bader electrons overstates what the hole draws from the slab, most of all where its atom is bonded to the surface. A bond here is a distance within about 0.4 Å of the sum of two covalent radii.", "scale": "The calculation gives only differences, so each functional is made to match one measured line of each element, which no shift depends on: Si 2p3/2 at 107.1 eV in SiH4 gas (our estimate from the 107.3 eV that Ozaki et al., 2016 give for Si 2p, which we take for the doublet's centre); Cl 2p3/2 at 207.39 eV in HCl gas (as given by Beach, 1985); C 1s at 290.84 eV in CH4 gas (as given by Wang and Chong, 2025); Ni 2p3/2 at 852.8 eV from the Fermi level in NiAl (as given by Hsu et al., 1988).", "known_errors": "Our lab check was on faces of metals, clean and with atoms or small molecules. r²SCAN missed 19 measured shifts of the substrate's own top atoms by 0.07 eV on average, or 20% of their mean size (RPBE by 0.06 eV and PBEsol by 0.06 eV), and by 0.1 at most, and had the right sign in 15 of the 15 of 0.2 eV or more. It missed 34 binding energies by 0.20 eV on average, or 0.05% (RPBE by 0.26 eV and PBEsol by 0.27 eV), and by 0.7 at most. In a change of those from one species or surface to another it missed by 0.29 eV, or 23% of the changes' mean size. That met our own marks. It had no case like this one, with such a species on this sort of substrate, so these values' errors may be larger. The scale of Ni is set in a metallic crystal, and carries over to other materials less well. On such scales r²SCAN's binding energies of gases were off from measurements by -0.1 to +0.1 eV for Sn, -1.2 to -0.3 eV for Ti, -1.1 to -0.3 eV for Cr, +0.3 to +0.4 eV for Fe and +0.2 to +0.9 eV for Co (at most 0.3%), and no other element was tested. A distance between such a line and another element's has that error too, and shifts between like compounds should be surer. On the molecules by which we chose the PAW files, r²SCAN's shifts differed on average from those of all-electron PySCF, whose whole core relaxes, by 0.18 eV for Si (7%; 6 molecules; 0.11 eV in the final-state part alone), 0.09 eV for Cl (3%; 7 molecules; 0.03 eV in the final-state part alone), 0.05 eV for C (1%; 10 molecules; 0.03 eV in the final-state part alone) and 0.08 eV for Ni (8%; 3 molecules; 0.23 eV in the final-state part alone). In tests on Al, Cu or Ru, a line moved by 0.02 eV on average and 0.07 at most with the holes twice as far apart, at the same coverage (6 holes, in PBEsol); by 0.01 eV on average and 0.02 at most with a finer k-mesh (6 holes, in PBEsol); by 0.04 eV on average and 0.14 at most with a cutoff of 600 eV and exact projectors (6 holes, in r²SCAN). At the top of a tall species the holes' distance moved one by 0.11 eV. No thicker slab of a metal was tested. No shift of a surface species from a free molecule was checked against measurements, and such a one also has the error of the face's vacuum level. The lines are for this coverage, and include the field of the species in the other cells. In three PBEsol tests outside metals, a quarter of the coverage moved a line by 0.14 to 0.37 eV, or 14 to 27% of the species' change to the vacuum level. A line also depends on its structure: bonds 0.02 Å shorter moved one molecule's Hf 4f by 0.22 eV.", "substrate": {"about": "Its own lines are of a hole in a supercell of 96 atoms of the bulk crystal, at the slab's calculated lattice. The scales' crystals have lattices of their own, so even a pure metal's line can differ a little from the one that sets its scale.", "binding_energy_eV": {"Ni 2p3/2": {"r²SCAN": 853.74, "RPBE": 853.68, "PBEsol": 853.66}, "Si 2p3/2": {"r²SCAN": 99.57, "RPBE": 99.68, "PBEsol": 99.77}}, "clean_face's_work_function_eV": {"r²SCAN": 4.72, "RPBE": 4.54, "PBEsol": 4.73}, "work_function_with_the_species_in_r²SCAN_eV": 3.77}, "lines": [{"line": "Si 2p3/2", "atom": "Si1", "which_is": "Si in SiMe3Cl, bonded to 3 C and Cl", "atoms_like_it_with_itself": 1, "bond_lengths_ang": {"C": [1.85, 1.86, 1.86], "Cl": [2.13]}, "height_over_the_clean_face's_outermost_heavy_atom_ang": 3.8, "doubt": "With a hole in every cell the work function is under 2 eV, so the species probably draws too many electrons. In one such test, putting the holes twice as far apart cut those by 30%, and the line by 0.11 eV.", "binding_energy_eV": {"r²SCAN": 101.58, "RPBE": 101.51, "PBEsol": 101.46}, "shifts": [{"from": "the substrate's own line", "eV": {"r²SCAN": 2.01, "RPBE": 1.83, "PBEsol": 1.7}, "initial-state_part_in_r²SCAN_eV": 0.2, "final-state_part_in_r²SCAN_eV": 1.81}, {"from": "free SiMe3Cl's Si bonded to 3 C and Cl", "eV": {"r²SCAN": -0.62, "RPBE": -0.76, "PBEsol": -0.7}, "initial-state_part_in_r²SCAN_eV": 1.07, "final-state_part_in_r²SCAN_eV": -1.69}], "in_r²SCAN": {"bader_charge_without_and_with_the_hole_e": [2.79, 1.77], "species'_gain_of_bader_electrons_with_the_hole": 0.45, "correction_for_the_hole's_images_already_included_eV": -0.14}}, {"line": "Cl 2p3/2", "atom": "Cl2", "which_is": "Cl in SiMe3Cl, bonded to Si, and to Ni of the surface", "atoms_like_it_with_itself": 1, "bond_lengths_ang": {"Si": [2.13], "surface Ni": [2.44]}, "height_over_the_clean_face's_outermost_heavy_atom_ang": 2.5, "binding_energy_eV": {"r²SCAN": 199.94, "RPBE": 199.93, "PBEsol": 199.89}, "shifts": [{"from": "free SiMe3Cl's Cl bonded to Si", "eV": {"r²SCAN": -0.67, "RPBE": -0.79, "PBEsol": -0.7}, "initial-state_part_in_r²SCAN_eV": 1.57, "final-state_part_in_r²SCAN_eV": -2.24}], "in_r²SCAN": {"bader_charge_without_and_with_the_hole_e": [-0.76, -0.1], "species'_gain_of_bader_electrons_with_the_hole": 0.3, "correction_for_the_hole's_images_already_included_eV": -0.09}}, {"line": "C 1s", "atom": "C3", "which_is": "C in SiMe3Cl, bonded to 3 H and Si", "atoms_like_it_with_itself": 3, "bond_lengths_ang": {"H": [1.09, 1.09, 1.09], "Si": [1.86]}, "height_over_the_clean_face's_outermost_heavy_atom_ang": 3.2, "doubt": "With a hole in every cell the work function is under 2 eV, so the species probably draws too many electrons. In one such test, putting the holes twice as far apart cut those by 30%, and the line by 0.11 eV.", "binding_energy_eV": {"r²SCAN": 284.55, "RPBE": 284.61, "PBEsol": 284.55}, "shifts": [{"from": "free SiMe3Cl's C bonded to 3 H and Si", "eV": {"r²SCAN": -0.88, "RPBE": -0.97, "PBEsol": -0.91}, "initial-state_part_in_r²SCAN_eV": 0.93, "final-state_part_in_r²SCAN_eV": -1.81}], "in_r²SCAN": {"bader_charge_without_and_with_the_hole_e": [-0.73, -1.44], "species'_gain_of_bader_electrons_with_the_hole": 0.28, "range_of_the_like_atoms'_initial-state_shifts_from_this_one_eV": [-0.1, 0.07], "correction_for_the_hole's_images_already_included_eV": -0.14}}, {"line": "Ni 2p3/2", "atom": "Ni4", "which_is": "surface Ni bonded to 4 Si, and to Cl of the species", "atoms_like_it_with_itself": 1, "bond_lengths_ang": {"Si": [2.24, 2.25, 2.31, 2.36], "species Cl": [2.44]}, "height_over_the_clean_face's_outermost_heavy_atom_ang": 0.2, "binding_energy_eV": {"r²SCAN": 852.85, "RPBE": 852.81, "PBEsol": 852.82}, "shifts": [{"from": "the substrate's own line", "eV": {"r²SCAN": -0.89, "RPBE": -0.87, "PBEsol": -0.85}, "initial-state_part_in_r²SCAN_eV": -0.89, "final-state_part_in_r²SCAN_eV": 0.0}], "in_r²SCAN": {"bader_charge_without_and_with_the_hole_e": [-0.36, 0.02], "correction_for_the_hole's_images_already_included_eV": 0.0}}], "agreement_of_the_functionals": {"shifts_whose_sign_they_agree_on": 5, "shifts_whose_sign_they_disagree_on": 0, "their_mean_span": "0.14 eV, or 14% of the shifts' mean size"}, "clean_face's_top_atoms'_binding_energies_in_r²SCAN_eV": ["Si bonded to 4 Ni and Si, 0.0 Å deep: 98.99", "Ni bonded to 4 Si, 0.0 Å deep: 852.90", "Si bonded to 5 Ni, 0.0 Å deep: 99.49", "Ni bonded to 5 Si, 0.1 Å deep: 852.82", "Ni bonded to 6 Si, 1.4 Å deep: 853.49", "Si bonded to 6 Ni and Si, 1.7 Å deep: 99.35", "Ni bonded to 6 Si, 2.0 Å deep: 853.55"], "structure": {"about": "In Å, with z along the outward normal. The atoms with lines are numbered, and the rest of the species and the slab's nearest atoms follow.", "cell_ang": [[10.179, 0.0, 0.0], [0.0, 11.095, 0.0], [0.0, 0.0, 23.0]], "atoms": ["Si1 0.00 0.00 0.00", "Cl2 -1.63 -0.47 -1.30", "C3 0.71 1.63 -0.54", "Ni4 -1.02 -1.09 -3.58", "H 1.42 1.98 0.21", "H 1.25 1.56 -1.48", "H -0.07 2.39 -0.66", "C 1.20 -1.40 -0.12", "H 2.04 -1.24 0.56", "H 0.73 -2.35 0.14", "H 1.60 -1.49 -1.13", "C -0.80 0.13 1.67", "H -1.29 -0.81 1.95", "H -0.05 0.36 2.43", "H -1.55 0.92 1.69", "Si -0.08 -1.98 -5.40", "Si 0.66 0.37 -3.92", "Si -2.44 -0.18 -5.17", "Si -1.76 -3.32 -3.80", "Ni -3.53 -1.78 -3.87", "Ni 1.59 -1.75 -3.89", "Ni -0.91 1.52 -5.16", "Si 3.23 3.15 -3.76", "Ni -0.97 -0.56 -7.01"]}, "run_times": ["the ground state of a slab in VASP, in PBEsol and then RPBE and then r²SCAN (94 atoms): 2,292 s on 16 vCPUs (Intel Xeon).", "a core hole of a slab in VASP, in PBEsol and then RPBE and then r²SCAN, 4 runs (94 atoms): 1,240 to 2,546 s each on 16 vCPUs (AMD EPYC, Intel Xeon)."]}